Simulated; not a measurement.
{"formula": "TiAuAl", "space_group": "F-43m", "property": "elastic stiffness", "method": {"name": "r²SCAN, from the stresses under strains of about 1% with the atoms relaxed, at 0 K", "program": "dft", "known_error": "In our tests of r²SCAN on semiconductors and insulators without moments, the bulk modulus was typically 6% from the measured one (167 crystals), and the shear modulus 4%, mostly too high (57)."}, "notes": ["The constants are the independent ones, in Voigt's notation.", "The first three moduli are a polycrystal's, as Hill's means of Reuss's and Voigt's bounds, and they give the sound speeds and the Debye temperature. The hydrostatic bulk modulus is a single crystal's, in the limit of zero pressure. The minimum conductivity is Cahill's estimate of what vibrations alone would carry in the same solid fully disordered, at high temperature, and isn't the crystal's.", "An elastically stable crystal can still have unstable vibrations.", "The values leave out spin–orbit coupling.", "The remaining notes are on the crystal's structure and ground state.", "In an intermetallic compound, boride, carbide or silicide of a transition metal, the gap in r²SCAN can be too wide as well as too narrow."], "caution": "The crystal's structure or ground state is in some doubt; see the notes after the results.", "structure": {"cell": {"a": 6.068}, "sites": [["Ti", "4a", 0, 0, 0], ["Au", "4c", 0.25, 0.25, 0.25], ["Al", "4b", 0.5, 0.5, 0.5]], "relaxed_in": "r²SCAN", "starting_structure": "a calculated one from the Alexandria database"}, "values": {"bulk_modulus_GPa": 131, "shear_modulus_GPa": 61.5, "young_modulus_GPa": 159, "poisson_ratio": 0.3, "elastically_stable": true, "elastic_constants_GPa": {"C11": 189, "C12": 102, "C44": 77.4}, "density_g_per_cm3": 8.08, "hydrostatic_bulk_modulus_GPa": 131, "bulk_modulus_bounds_GPa": [131, 131], "shear_modulus_bounds_GPa": [59.0, 63.9], "universal_anisotropy_index": 0.41, "bulk_over_shear_modulus": 2.13, "young_moduli_along_x_y_z_GPa": [118, 118, 118], "linear_compressibilities_along_x_y_z_per_TPa": [2.54, 2.54, 2.54], "longitudinal_sound_speed_km_per_s": 5.13, "transverse_sound_speed_km_per_s": 2.76, "mean_sound_speed_km_per_s": 3.08, "debye_temperature_K": 346, "minimum_lattice_thermal_conductivity_W_per_m_K": 0.84}, "ground_state": {"method": "r²SCAN", "program": "dft", "energy_above_hull_meV_per_atom": 42, "magnetic_order": "none"}, "notes_on_the_results": {"notes": ["The remaining notes are on the crystal's structure and ground state.", "The crystal lies 42 meV per atom above another structure of this formula, one from the Materials Project in space group P6_3/mmc."]}, "run_times": {"this_property": ["r²SCAN relaxation in a fixed cell for the elastic constants, 2 runs (3 atoms, 1,024 k-points, 4 steps): 23 to 24 s each on 4 vCPUs (AMD EPYC)."]}}